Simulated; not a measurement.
{"formula": "TiTeSe", "space_group": "C2/m", "property": "Bader charges", "method": {"name": "r²SCAN+rVV10, with Bader's analysis of the density", "program": "our DFT code", "known_error": "In our tests on over 100 crystals, our DFT code's and VASP's mean charges of an element differed by 0.01 e in the median, and by about 0.3 e at most, in perchlorates, where our DFT code's match a calculation with all the electrons."}, "notes": ["A Bader charge is not an oxidation state: in a salt it's usually smaller, and in an alloy it also counts how the atoms share the space.", "Our own script averages the atoms' charges, and gives any maximum of the density on a bond between two like atoms of a non-metal or metalloid to those atoms.", "Electrons between the atoms, as in an electride, count as an atom's unless the density has a maximum there.", "The values leave out spin–orbit coupling."], "values": {"mean_charges_e": {"Ti": 1.59, "Te": -0.68, "Se": -0.91}, "mean_basin_volumes_Å3": {"Ti": 10.2, "Te": 35.4, "Se": 28.9}}, "structure": {"cell": {"a": 14.192, "b": 3.644, "c": 6.364, "beta": 115.11}, "sites": [["Ti", "4i", 0.2501, 0, 0.2351], ["Te", "4i", 0.3849, 0, 0.7065], ["Se", "4i", 0.1342, 0, 0.803]], "relaxed_in": "r²SCAN+rVV10", "starting_structure": "a calculated one from the Alexandria database"}, "ground_state": {"method": "r²SCAN+rVV10", "program": "our DFT code", "energy_above_hull_meV_per_atom": 0, "magnetic_order": "none"}, "run_times": {"this_property": ["Our DFT code, r²SCAN+rVV10 single point with Bader charges (6 atoms, 648 k-points): 13 s on 16 vCPUs (Intel Xeon)."]}}